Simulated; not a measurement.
{"formula": "C18H8Ag3N3O3", "space_group": "C2/c", "property": "spin–orbit splittings at the band edges", "method": {"name": "r²SCAN with spin–orbit coupling", "program": "dft", "known_error": "In our tests on 11 semiconductors with no atom heavier than tellurium, r²SCAN's split-off energies were typically 5% under the measured ones (in Carrier and Wei, arXiv:cond-mat/0403409), while its gaps are usually too narrow, and its spin splittings have had only one test against measurement (Sakano et al., arXiv:1205.3005)."}, "notes": ["The bands, and so the gap, were made self-consistent with spin–orbit coupling, with no atom moved.", "The crystal has an inversion, which with time reversal keeps every level twofold, so no band's spins are split.", "Coordinates of k are in the reciprocal axes of the conventional cell.", "The remaining notes are on the crystal's structure and ground state.", "r²SCAN+rVV10 puts Cu's and Ag's filled d levels too high, so such a compound's gap is typically 0.6 to 1.1 eV too narrow, and can close."], "structure": {"cell": {"a": 19.241, "b": 13.38, "c": 6.727, "beta": 101.43}, "sites": [["Ag", "4e", 0, 0.0931, 0.25], ["Ag", "8f", 0.0934, 0.0633, 0.978], ["C", "8f", 0.1095, 0.0865, 0.3218], ["C", "8f", 0.108, 0.3569, 0.3866], ["C", "8f", 0.1306, 0.3898, 0.5851], ["C", "8f", 0.1566, 0.3398, 0.2632], ["C", "8f", 0.1741, 0.0961, 0.3825], ["C", "8f", 0.2022, 0.4057, 0.6628], ["C", "8f", 0.2209, 0.1598, 0.7832], ["C", "8f", 0.2285, 0.3557, 0.3404], ["C", "8f", 0.2473, 0.1109, 0.4573], ["O", "4e", 0, 0.8566, 0.25], ["O", "8f", 0.0271, 0.2843, 0.908], ["N", "4e", 0, 0.7598, 0.25], ["N", "8f", 0.1787, 0.1704, 0.8826], ["H", "8f", 0.0523, 0.3426, 0.329], ["H", "8f", 0.0922, 0.4014, 0.681], ["H", "8f", 0.1393, 0.3128, 0.1096], ["H", "8f", 0.22, 0.4299, 0.8181]], "relaxed_in": "r²SCAN+rVV10", "starting_structure": "a measured one from the Crystallography Open Database"}, "values": {"r²SCAN_gap_without_the_coupling_eV": 2.14, "r²SCAN_gap_with_the_coupling_eV": 2.13, "valence_top_at": "zone-boundary point k = (1, 0, 0)", "conduction_bottom_at": "Γ", "valence_spin_splitting_meV": 0, "valence_spin_splitting_coefficient_α_eV_Å": 0, "conduction_spin_splitting_meV": 0, "conduction_spin_splitting_coefficient_α_eV_Å": 0}, "ground_state": {"method": "r²SCAN+rVV10", "program": "dft", "energy_above_hull_meV_per_atom": 529, "magnetic_order": "none"}, "notes_on_the_results": {"notes": ["Without the coupling, neither edge is a threefold level that lies clear of the other bands, so no split-off energy is given."]}, "run_times": {"this_property": ["r²SCAN single point, 2 runs (70 atoms): 7 s (12 k-points) and 14 s (45 k-points) on 16 vCPUs (AMD EPYC).", "r²SCAN single point with band energies, 2 runs (70 atoms, 12 k-points): 14 s (bands at 10 k-points) and 34 s (bands at 52 k-points) on 16 vCPUs (AMD EPYC).", "r²SCAN+SOC single point with band energies (70 atoms, 12 k-points, with a search for the band edges over many further k-points): 42 s on 16 vCPUs (AMD EPYC).", "Together these used 30 vCPU-minutes."]}}